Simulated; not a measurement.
{"formula": "La2CP", "space_group": "P1", "property": "electric field gradients and quadrupole couplings", "method": {"name": "r²SCAN", "program": "dft", "known_error": "In our tests on 74 crystals, 83 quadrupole couplings of various elements lay typically 10% from the measured ones, and within 25% four times in five, though small ones can be far off."}, "notes": ["The gradients are for atoms at rest. Vzz is the tensor's principal value of largest size. A coupling is the size of eQVzz/h, for the isotope's tabulated quadrupole moment Q (Stone, IAEA, INDC(NDS)-0833, 2021). A site's number counts its element's sites in the structure's order."], "caution": "Some of these results are doubtful; see the notes after them.", "values": {"sites": {"La1": {"Vzz_1e21_V_per_m2": -5.29, "asymmetry": 0.67, "Vzz_axis": "at 40° to its shortest bond (to C)", "isotope": "139La", "quadrupole_coupling_size_MHz": 26.4, "highest_NQR_line_MHz": 5.38}, "La2": {"Vzz_1e21_V_per_m2": -16.3, "asymmetry": 0.72, "Vzz_axis": "at 22° to its shortest bond (to C)", "isotope": "139La", "quadrupole_coupling_size_MHz": 81.1, "highest_NQR_line_MHz": 16.4}, "La3": {"Vzz_1e21_V_per_m2": -13.5, "asymmetry": 0.99, "isotope": "139La", "quadrupole_coupling_size_MHz": 67.3, "highest_NQR_line_MHz": 12.9}, "La4": {"Vzz_1e21_V_per_m2": 5.55, "asymmetry": 0.16, "Vzz_axis": "at 65° to its shortest bond (to C)", "isotope": "139La", "quadrupole_coupling_size_MHz": 27.7, "highest_NQR_line_MHz": 5.91}, "La5": {"Vzz_1e21_V_per_m2": 10.2, "asymmetry": 0.1, "Vzz_axis": "at 76° to its shortest bond (to C)", "isotope": "139La", "quadrupole_coupling_size_MHz": 51.1, "highest_NQR_line_MHz": 10.9}, "La6": {"Vzz_1e21_V_per_m2": 9.02, "asymmetry": 0.75, "Vzz_axis": "at 69° to its shortest bond (to C)", "isotope": "139La", "quadrupole_coupling_size_MHz": 44.9, "highest_NQR_line_MHz": 9.04}, "La7": {"Vzz_1e21_V_per_m2": -10.6, "asymmetry": 0.56, "Vzz_axis": "at 37° to its shortest bond (to C)", "isotope": "139La", "quadrupole_coupling_size_MHz": 53.0, "highest_NQR_line_MHz": 11.0}, "La8": {"Vzz_1e21_V_per_m2": 17.5, "asymmetry": 0.95, "Vzz_axis": "at 88° to its shortest bond (to C)", "isotope": "139La", "quadrupole_coupling_size_MHz": 87.4, "highest_NQR_line_MHz": 16.9}, "La9": {"Vzz_1e21_V_per_m2": 14.9, "asymmetry": 0.9, "Vzz_axis": "at 89° to its shortest bond (to C)", "isotope": "139La", "quadrupole_coupling_size_MHz": 74.0, "highest_NQR_line_MHz": 14.5}, "La10": {"Vzz_1e21_V_per_m2": 6.07, "asymmetry": 0.31, "Vzz_axis": "at 84° to its shortest bond (to C)", "isotope": "139La", "quadrupole_coupling_size_MHz": 30.2, "highest_NQR_line_MHz": 6.41}, "La11": {"Vzz_1e21_V_per_m2": -13.7, "asymmetry": 0.44, "Vzz_axis": "towards a neighbouring C", "isotope": "139La", "quadrupole_coupling_size_MHz": 68.4, "highest_NQR_line_MHz": 14.4}, "La12": {"Vzz_1e21_V_per_m2": 7.27, "asymmetry": 0.95, "Vzz_axis": "at 72° to its shortest bond (to C)", "isotope": "139La", "quadrupole_coupling_size_MHz": 36.2, "highest_NQR_line_MHz": 7.0}, "La13": {"Vzz_1e21_V_per_m2": -17.0, "asymmetry": 0.52, "Vzz_axis": "towards a neighbouring C", "isotope": "139La", "quadrupole_coupling_size_MHz": 84.8, "highest_NQR_line_MHz": 17.7}, "La14": {"Vzz_1e21_V_per_m2": 13.0, "asymmetry": 0.79, "Vzz_axis": "at 80° to its shortest bond (to C)", "isotope": "139La", "quadrupole_coupling_size_MHz": 64.9, "highest_NQR_line_MHz": 13.0}, "La15": {"Vzz_1e21_V_per_m2": -15.3, "asymmetry": 0.46, "Vzz_axis": "towards a neighbouring C", "isotope": "139La", "quadrupole_coupling_size_MHz": 76.4, "highest_NQR_line_MHz": 16.0}, "La16": {"Vzz_1e21_V_per_m2": -4.16, "asymmetry": 0.66, "Vzz_axis": "at 58° to its shortest bond (to C)", "isotope": "139La", "quadrupole_coupling_size_MHz": 20.7, "highest_NQR_line_MHz": 4.23}, "C1": {"Vzz_1e21_V_per_m2": -3.78, "asymmetry": 0.31}, "C2": {"Vzz_1e21_V_per_m2": -3.01, "asymmetry": 0.24}, "C3": {"Vzz_1e21_V_per_m2": -2.97, "asymmetry": 0.41}, "C4": {"Vzz_1e21_V_per_m2": -3.55, "asymmetry": 0.19}, "C5": {"Vzz_1e21_V_per_m2": -3.6, "asymmetry": 0.35}, "C6": {"Vzz_1e21_V_per_m2": -3.52, "asymmetry": 0.47}, "C7": {"Vzz_1e21_V_per_m2": -3.53, "asymmetry": 0.28}, "C8": {"Vzz_1e21_V_per_m2": -3.55, "asymmetry": 0.28}, "P1": {"Vzz_1e21_V_per_m2": 3.09, "asymmetry": 0.67}, "P2": {"Vzz_1e21_V_per_m2": 2.39, "asymmetry": 0.48}, "P3": {"Vzz_1e21_V_per_m2": 2.77, "asymmetry": 0.15}, "P4": {"Vzz_1e21_V_per_m2": 3.04, "asymmetry": 0.51}, "P5": {"Vzz_1e21_V_per_m2": 2.4, "asymmetry": 0.06}, "P6": {"Vzz_1e21_V_per_m2": 2.53, "asymmetry": 0.53}, "P7": {"Vzz_1e21_V_per_m2": 2.85, "asymmetry": 0.2}, "P8": {"Vzz_1e21_V_per_m2": 3.37, "asymmetry": 0.16}}}, "structure": {"cell": {"a": 8.904, "b": 8.953, "c": 9.119, "alpha": 90.45, "beta": 90.08, "gamma": 90.12}, "sites": [["La", "1a", 0, 0, 0], ["La", "1a", -0.0015, 0.8946, 0.5736], ["La", "1a", 0.1202, 0.2549, 0.3556], ["La", "1a", 0.1241, 0.6431, 0.2377], ["La", "1a", 0.2152, 0.2565, 0.7226], ["La", "1a", 0.2327, 0.632, 0.8227], ["La", "1a", 0.3609, 0.8892, 0.4821], ["La", "1a", 0.3678, 0.9911, 0.1188], ["La", "1a", 0.4609, 0.5245, 0.4767], ["La", "1a", 0.4922, 0.4099, 0.1062], ["La", "1a", 0.6023, 0.7616, 0.8584], ["La", "1a", 0.6406, 0.1417, 0.7161], ["La", "1a", 0.7242, 0.7685, 0.231], ["La", "1a", 0.7514, 0.1402, 0.3472], ["La", "1a", 0.8679, 0.3784, 0.968], ["La", "1a", 0.8832, 0.5085, 0.5957], ["C", "1a", 0.123, 0.9496, 0.2659], ["C", "1a", 0.1607, 0.6479, 0.5383], ["C", "1a", 0.1684, 0.4954, 0.5107], ["C", "1a", 0.4244, 0.6778, 0.238], ["C", "1a", 0.4448, 0.7043, 0.0919], ["C", "1a", 0.9214, 0.2383, 0.73], ["C", "1a", 0.9239, 0.1931, 0.5861], ["C", "1a", 0.9738, 0.9196, 0.2831], ["P", "1a", 0.1823, 0.3221, 0.0422], ["P", "1a", 0.2981, 0.953, 0.7958], ["P", "1a", 0.4391, 0.2007, 0.4164], ["P", "1a", 0.5392, 0.4453, 0.7849], ["P", "1a", 0.6782, 0.08, 0.0327], ["P", "1a", 0.6774, 0.8325, 0.5467], ["P", "1a", 0.8011, 0.4571, 0.2844], ["P", "1a", 0.9245, 0.6977, 0.9096]], "relaxed_in": "r²SCAN", "starting_structure": "a calculated one from the Materials Project"}, "ground_state": {"method": "r²SCAN", "program": "dft", "energy_above_hull_meV_per_atom": 8, "magnetic_order": "none"}, "notes_on_the_results": {"notes": ["At C1, C2, C3, C4, C5, C6, C7, C8, P1, P2, P3, P4, P5, P6, P7 and P8, a coarser mesh of k-points may change the gradient by up to a quarter, or by 0.04 × 10²¹ V/m² where it is small.", "Where the asymmetry is near 1, Vzz's sign and axis say little."]}, "run_times": {"this_property": ["r²SCAN single point with electric field gradients, 2 runs (32 atoms): 55 s (90 k-points) and 2.6 min (128 k-points) on 16 vCPUs."]}}